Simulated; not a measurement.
{"formula": "AuAlTe2", "space_group": "P1", "property": "refractive index and optical absorption", "method": {"name": "r²SCAN+rVV10 by independent particles, moved to HSE06's gap, without excitons, local fields, phonons or spin–orbit coupling", "program": "dft", "known_error": "In our tests on 54 crystals with direct gaps over 1.2 eV, it missed the refractive index measured below the gap by 3% on average, while Abbe numbers were about a quarter too high, and absorption near the edge was often only half the measured."}, "notes": ["If p, d or f levels of Au and Te form a band edge, spin–orbit coupling mixes them, which can brighten a weak or forbidden transition, though not one that parity forbids, and can shrink the spread between polarisations.", "The onsets share the error of HSE06's gap. In our tests on 150 semiconductors to which it gave 1 to 4 eV, HSE06 missed the measured gap by 0.3 eV on average, and was up to about 1 eV too narrow in ionic ones.", "The remaining notes are on the crystal's structure and ground state.", "Without spin–orbit coupling, a narrow gap in r²SCAN+rVV10 of a compound of Sb, Te, Hg or Tl can be too wide as well as too narrow."], "caution": "Some of these results are doubtful; see the notes after them.", "structure": {"cell": {"a": 6.104, "b": 6.203, "c": 6.497, "alpha": 84.17, "beta": 87.1, "gamma": 90.33}, "sites": [["Au", "1a", 0, 0, 0], ["Au", "1a", 0.3577, 0.4255, 0.8687], ["Al", "1a", 0.3966, 0.0559, 0.4142], ["Al", "1a", 0.4071, 0.0209, 0.9009], ["Te", "1a", 0.1202, 0.3205, 0.2197], ["Te", "1a", 0.1418, 0.7823, 0.6772], ["Te", "1a", 0.6156, 0.7958, 0.1842], ["Te", "1a", 0.6692, 0.2647, 0.626]], "relaxed_in": "r²SCAN+rVV10", "starting_structure": "a calculated one from the Alexandria database"}, "values": {"refractive_index_at_long_wavelengths": 2.93, "electronic_permittivity": 8.58, "refractive_index_at_589_nm": 3.48, "refractive_index_at_589_nm_by_polarisation": {"at 35° from a": 3.12, "at 5° from b": 3.37, "at 37° from c": 3.91}, "birefringence_at_long_wavelengths": 0.433, "birefringence_at_589_nm": 0.781, "abbe_number": null, "onset_of_direct_absorption_at_1_per_μm_eV": 1.94, "onset_above_band_gap_eV": 0.35, "onset_of_direct_absorption_at_10_per_μm_eV": 2.45, "direct_absorption_at_589_nm_per_μm": 2.6, "efficiency_of_an_ideal_solar_cell_0.5_μm_thick_by_direct_absorption_percent": 19.6}, "ground_state": {"method": "r²SCAN+rVV10", "program": "dft", "energy_above_hull_meV_per_atom": 56, "magnetic_order": "none"}, "notes_on_the_results": {"notes": ["Every transition is moved up by 0.40 eV, which makes the least direct gap 1.78 eV, as in HSE06. The band gap in HSE06 is 1.59 eV, and without phonons nothing is absorbed between the two.", "The transition across r²SCAN+rVV10's least direct gap, at Γ, is weak: its Kane energy 2|p|²/m is 0.18 eV, as a mean over polarisations. The first transition at that point whose mean Kane energy is 1 eV or more lies 0.80 eV higher.", "Some polarisation reaches 1 per μm at 1.87 eV, and at 2.15 eV all of them do, a spread of 0.28 eV. The first polarisation lies at 45° from a and the last at 34° from b, 86° apart.", "Up to 9 eV, the mean ε₂, smoothed by 0.1 eV, has a peak of 13 at 4.6 eV.", "Light of 589 nm lies above the direct gap, so the index there is the real part of a complex one, which we haven't tested and which can change fast with the wavelength. The mean index rises by 0.3385 from 656 to 486 nm, for an Abbe number of 7.3, which doesn't count, since the crystal absorbs at or near those wavelengths.", "Sunlight (AM1.5G) offers 25.8 mA/cm² above the band gap of 1.59 eV, of which a film 500 nm thick on a mirror, with no reflection at its front, absorbs 16.6 by direct transitions. With only the radiative loss of a perfect absorber with that gap, a film's efficiency would be 19.6%.", "Spin–orbit coupling, which is left out, narrows the least direct gap by 0.11 eV, and may move the onsets by as much.", "The remaining notes are on the crystal's structure and ground state.", "Another structure of this formula, one from OQMD in space group Ibam, lies 49 meV per atom below the crystal."]}, "run_times": {"this_property": ["HSE06 single point with band energies (8 atoms, 72 k-points, bands at 3 k-points): 35 s on 16 vCPUs (AMD EPYC).", "r²SCAN+rVV10 single point with independent-particle optics (8 atoms, 80 k-points, 98 bands, k·p interpolation between the k-points): 79 s on 4 vCPUs (Intel Xeon).", "r²SCAN+rVV10 single point with independent-particle optics (8 atoms, 80 k-points, 1 k-point for the optics, 14 empty bands): 37 s on 4 vCPUs (AMD EPYC).", "Together these used 17 vCPU-minutes."]}}